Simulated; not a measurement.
{"formula": "Sc3Zr2In4", "space_group": "C2/m", "property": "electric field gradients and quadrupole couplings", "method": {"name": "r²SCAN", "program": "dft", "known_error": "In our tests on 74 crystals, none a known magnet or with a U, 83 quadrupole couplings lay typically 10% from the measured ones, but small ones can be far off, and in four salts with nearly degenerate d orbitals Fe's Mössbauer splittings were mostly 1.6 to 3 times too large."}, "notes": ["The gradients are for atoms at rest. Vzz is the tensor's principal value of largest size. A coupling is the size of eQVzz/h, for the isotope's tabulated quadrupole moment Q (Stone, IAEA, INDC(NDS)-0833, 2021). A site's number counts its element's sites in the structure's order.", "Spin–orbit coupling is left out, which can move the gradients at and beside In. In our tests it moved some heavy elements' by next to nothing, and Bi's in Bi₂Se₃ by over half.", "The gradients are those of the magnetic state, whose order, uneven filling of the orbitals or slight distortion can give a site a gradient or an asymmetry that the structure's symmetry forbids. Where it makes a site's atoms differ, the largest is given. An NQR line leaves out the hyperfine field of that order, which would split it.", "The remaining notes are on the crystal's structure and ground state.", "r²SCAN can give a metal moments that are too large, or that the real one lacks, and can choose the wrong order."], "caution": "Some of these results are doubtful; see the notes after them.", "structure": {"cell": {"a": 9.461, "b": 4.555, "c": 9.605, "beta": 100.95}, "sites": [["Sc", "2a", 0, 0, 0], ["Sc", "4i", 0.3268, 0, 0.4301], ["Zr", "4i", 0.3432, 0, 0.7809], ["In", "4i", 0.0012, 0, 0.6602], ["In", "4i", 0.3267, 0, 0.1047]], "relaxed_in": "r²SCAN", "starting_structure": "a calculated one from the Alexandria database"}, "values": {"sites": {"Sc1": {"Vzz_1e21_V_per_m2": 2.39, "asymmetry": 0.04, "isotope": "45Sc", "quadrupole_coupling_size_MHz": 12.7, "highest_NQR_line_MHz": 2.73}, "Sc2": {"Vzz_1e21_V_per_m2": 1.69, "asymmetry": 0.71, "isotope": "45Sc", "quadrupole_coupling_size_MHz": 8.97, "highest_NQR_line_MHz": 1.82}, "Zr": {"Vzz_1e21_V_per_m2": -4.15, "asymmetry": 0.26, "isotope": "91Zr", "quadrupole_coupling_size_MHz": 17.7, "highest_NQR_line_MHz": 5.23}, "In1": {"Vzz_1e21_V_per_m2": 12.7, "asymmetry": 0.07, "Vzz_axis": "at 76° to its shortest bond (to Sc)", "isotope": "115In", "quadrupole_coupling_size_MHz": 236, "highest_NQR_line_MHz": 39.4}, "In2": {"Vzz_1e21_V_per_m2": -12.0, "asymmetry": 0.12, "Vzz_axis": "at 45° to its shortest bond (to Sc)", "isotope": "115In", "quadrupole_coupling_size_MHz": 225, "highest_NQR_line_MHz": 37.4}}}, "ground_state": {"method": "r²SCAN", "program": "dft", "energy_above_hull_meV_per_atom": 74, "magnetic_order": "antiferromagnetic"}, "notes_on_the_results": {"notes": ["By Löwdin's projections, In1's p orbital along the axis of Vzz holds 0.73 electrons, and the two across it 0.93 each on average; In2's p orbital along the axis of Vzz holds 0.97 electrons, and the two across it 0.77 each on average. These counts move charge from anions to cations, so they compare only between sites with like neighbours, and to about 0.03 electron. In our tests such counts followed large changes of a gradient, but not always those of about 10%.", "At Sc1, Sc2 and Zr, a coarser mesh of k-points may change the gradient by up to a quarter, or by 0.04 × 10²¹ V/m² where it is small."]}, "run_times": {"this_property": ["r²SCAN single point with electric field gradients, 2 runs (18 atoms, spin-polarised): 81 s (210 k-points) and 2.1 min (480 k-points) on 16 vCPUs (AMD EPYC).", "r²SCAN single point (18 atoms, 240 k-points, spin-polarised): 1.7 min on 16 vCPUs (AMD EPYC).", "Together these used 83 vCPU-minutes."]}}